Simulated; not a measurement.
{"formula": "CeAl4", "space_group": "I4/mmm", "property": "orbital make-up of the electronic states", "method": {"name": "r²SCAN, with Löwdin's projections of the states", "program": "our DFT code", "known_error": "In our tests on 61 crystals, our DFT code and VASP agreed within 0.05 eV on a centre and 1 point on a share nine times in ten, but another choice of orbitals often changes a share by 10 to 60% of itself, and typically moves a centre by 0.1 eV, or by 0.3 for an early metal's d and 0.7 for a metal's p."}, "notes": ["Our DFT code projects the states on free atoms' orbitals, made orthogonal by Löwdin's method, and our own script averages over energy, so counts and shares are approximate.", "A shell's centre is the mean energy of the middle 80% of its filled states, over all its element's atoms, and its marks are the means around their 10% and 90% points. Its count includes its share of the bonds, so a formally empty shell has one too.", "Energies are from the Fermi level, and states are counted down to −12 eV, or −17 for Ce 5d and Al 3p. A shell may have gaps between its marks, so its centre is a mean and needn't be a level. Weight in a distant band can pull a mark far out, and the centre too.", "Densities of states are of both spins, and are converged to about 5%, except beside narrow peaks and in dips. Those at the Fermi level are averaged over about 0.1 eV, so beside a steep edge they take in its tail.", "The rest of the states lies in shells that aren't named, such as most elements' outer s, or in no orbital, as between the atoms. Most metals' empty p shells aren't projected on, so their neighbours' counts and shares take in part of that weight.", "The d shell of Ce is wide enough to take in part of the neighbours' states, so its weight in the filled states and at the Fermi level can be too high.", "These states are calculated without spin–orbit coupling, which would split Ce 4f.", "The remaining notes are on the crystal's structure and ground state.", "r²SCAN leaves the 4f electron of trivalent Ce at the Fermi level, which can make an insulator a metal. A partly filled 4f shell has several states in r²SCAN, and a calculation can end in one that is up to 0.1 eV per atom above the lowest.", "r²SCAN can give a metal moments that are too large, or that the real one lacks, and can choose the wrong order."], "caution": "The crystal's structure or ground state is in some doubt; see the notes after the results.", "structure": {"cell": {"a": 4.292, "c": 11.174}, "sites": [["Ce", "2a", 0, 0, 0], ["Al", "4d", 0, 0.5, 0.25], ["Al", "4e", 0, 0, 0.3868]], "relaxed_in": "r²SCAN", "starting_structure": "a calculated one from the Materials Project"}, "values": {"filled_shells": {"Ce 5d": {"electrons_per_atom": 2.3, "centre_eV": -2.46, "lower_mark_eV": -6.4, "upper_mark_eV": -0.4}, "Ce 4f": {"electrons_per_atom": 1.2, "centre_eV": -0.53, "lower_mark_eV": -1.4, "upper_mark_eV": -0.1}, "Al 3p": {"electrons_per_atom": 2.1, "centre_eV": -3.56, "lower_mark_eV": -7.5, "upper_mark_eV": -1.1}}, "states_at_the_fermi_level_per_eV_per_atom": 0.74, "mean_states_per_eV_per_atom_in_ranges_from_the_fermi_level": {"−1.5 to 0 eV": 0.43, "−0.3 to 0 eV": 0.57, "0 to 0.3 eV": 0.9, "0 to 1.5 eV": 1.78}, "shares_at_the_fermi_level_percent": {"Ce 4f": 34, "Al 3p": 27, "Ce 5d": 24, "the rest": 16}, "states_at_the_fermi_level_per_eV_per_atom_of_its_element": {"Ce 5d": 0.88, "Ce 4f": 1.27, "Al 3p": 0.25}}, "ground_state": {"method": "r²SCAN", "program": "our DFT code", "energy_above_hull_meV_per_atom": 29, "magnetic_order": "ferromagnetic", "kind_of_order_is_decided_in_this_method": false}, "notes_on_the_results": {"notes": ["Within 1.5 eV of the Fermi level the density of states, per eV and atom and averaged over about 0.1 eV, is highest (3.17) at +1.35 eV. Within 1.5 eV of the Fermi level it is lowest (0.20) at −1.10 eV.", "The remaining notes are on the crystal's structure and ground state.", "Another structure of this formula, one built by analogy with a form of SmAl₄, in space group Imma, lies 8 meV per atom below the crystal.", "The magnetic order is undecided, since the lowest states are too close to rank with confidence."]}, "run_times": {"this_property": ["Our DFT code, r²SCAN single point with density of states (5 atoms, 9×9×9 k-mesh, 16×16×16 k-mesh for the density of states, spin-polarised): 18 s on 16 vCPUs (AMD EPYC)."]}}